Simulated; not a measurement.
{"formula": "La5Ir2O12", "space_group": "C2/m", "property": "barrier to an ion's migration", "of": {"ion": "La", "charge": 3, "mechanism": "vacancy", "path": "the easiest"}, "method": {"name": "r²SCAN in a supercell, on paths from nudged elastic bands in the learned potential PET-OMat", "program": "The DFT code, with UPET 0.3.1 and ASE 3.30 for the paths", "known_error": "Ions with a charge of over 2, whose supercells err more, weren't tested against measurements, but plain r²SCAN missed 15 measured barriers of other vacancies by 0.12 eV on average; none of those tests was on a magnet."}, "notes": ["The values leave out spin–orbit coupling.", "The remaining notes are on the crystal's structure and ground state.", "The magnetic orders were compared without spin–orbit coupling, which is strong on Ir, and can change which is lowest.", "r²SCAN can choose the wrong magnetic order, or give one to a crystal that really has none."], "caution": "The crystal's structure or ground state is in some doubt; see the notes after the results.", "values": {"barrier_eV": null}, "structure": {"cell": {"a": 12.89, "b": 6.2, "c": 7.67, "beta": 107.08}, "sites": [["La", "2a", 0, 0, 0], ["La", "4i", 0.3055, 0, 0.6646], ["La", "4i", 0.3069, 0, 0.1424], ["Ir", "4h", 0, 0.2464, 0.5], ["O", "4i", -0.0002, 0, 0.3353], ["O", "4i", 0.4989, 0, 0.6676], ["O", "8j", 0.1537, 0.2476, 0.0776], ["O", "8j", 0.159, 0.2627, 0.5792]], "relaxed_in": "r²SCAN", "starting_structure": "a calculated one from the Alexandria database"}, "ground_state": {"method": "r²SCAN", "program": "dft", "energy_above_hull_meV_per_atom": 0, "magnetic_order": "antiferromagnetic"}, "notes_on_the_results": {"notes": ["No barrier is given, since with the charge of La as a simple ion, the vacancy's supercell has no gap left, so either that isn't its charge or the supercell is too small.", "The search ran in the learned potential PET-OMat, in a supercell of 76 atoms that repeats every 9.9 Å, with the crystal's lattice held. The vacancy is made by removing La³⁺, against a uniform background charge. A real vacancy may take a lower charge than that.", "As the potential relaxes it, without DFT, the vacancy is lowest at La2. It is 0.09 eV higher at La3 and 0.22 eV higher at La1. In r²SCAN, with the potential's correction for the cell's size, La3 is the lowest, and La2 is 0.01 eV higher.", "Energies are counted from the vacancy's lowest form, and the potential's values, with the same correction for the cell's size, are in brackets. Those values and all of the potential's other figures below come from structures that the potential relaxed and DFT didn't. The potential's figures are counted from its own lowest form, which it puts 0.09 eV below the one that is lowest in r²SCAN. The vacancy's hop calculated in r²SCAN is one from La3 to La2, of 4.01 Å along c, with its saddle at 1.94 eV (1.99).", "The potential's own energies, on structures that it relaxed and DFT didn't, give 1.99 eV. Taken as they stand, DFT's give a path along c at 1.94 eV, which includes −0.14 eV for the cell's size, from structures that the potential relaxed and DFT didn't. That figure fails a check, so it may be far off, and doesn't count as a value. The path also needs 1 other kind of hop, with a lower saddle, which only the potential calculated.", "In the supercell the potential has 2.19 eV for the saddle that limits its own easiest path, and on the same structures, with no atom moved, a second potential, MACE-MPA-0, has 1.96 eV.", "The remaining notes are on the crystal's structure and ground state.", "The ground state's band edges weren't searched for again with spin–orbit coupling, so its gap with that may be too wide.", "Without a U, the gap in r²SCAN of a compound with moments on an open d shell can be several times too narrow."]}, "run_times": {"this_property": ["The learned potential PET-OMat, relaxations and nudged elastic bands for a vacancy's hops, then single points of the smaller cell in MACE-MPA-0 (75 atoms, at least 9 paths, minima and saddles relaxed again with 303 atoms): 32 min on 16 vCPUs (AMD EPYC).", "The learned potential PET-OMat, finite-difference Hessian to precondition DFT's steps, 3 runs (75 atoms): 65 s each on 4 vCPUs (AMD EPYC), summing to 3.2 min.", "r²SCAN single point, 10 runs (75 atoms, 4 k-points, spin-polarised, charged cell): 28 to 49 s each on 16 vCPUs (AMD EPYC), summing to 5.7 min.", "Together these used 10 vCPU-hours."]}}